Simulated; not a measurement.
{"formula": "Eu5SiO4Cl6", "space_group": "C2/c", "property": "Mössbauer parameters", "of": {"nucleus": "151Eu"}, "method": {"name": "r²SCAN", "program": "dft", "known_error": "In our tests its isomer shifts missed 26 measured ones by 1.3 mm/s on average, of a range of 14."}, "notes": ["The parameters are for atoms at rest. Velocities are for the γ ray of 21.54 keV. The coupling is eQVzz, for the ground level's tabulated quadrupole moment Q of +903 mb (Stone, IAEA, INDC(NDS)-0833, 2021). A site's number counts its element's sites in the structure's order.", "The isomer shift is against EuF₃, from the density at the nucleus by a straight line that is fitted to the measured shifts of 26 sites. It spreads the shifts of Eu(II) about half as widely again as they are measured. For Eu(III) it has held only in oxides and a fluoride. Beside Cl and Br, r²SCAN left that ion partly divalent, and its shift 4 mm/s too low. We haven't compared this nucleus's calculated couplings with measured ones.", "Spin–orbit coupling is left out, which can move the gradients at and beside Eu. In our tests it moved some heavy elements' by next to nothing, and Bi's in Bi₂Se₃ by over half.", "The gradients are those of the magnetic state, whose order, uneven filling of the orbitals or slight distortion can give a site a gradient or an asymmetry that the structure's symmetry forbids.", "Where the asymmetry is near 1, the signs and Vzz's axis say little.", "The line was fitted to shifts from −13.6 to +0.8 mm/s, so one outside that range may be further off.", "The remaining notes are on the crystal's structure and ground state.", "r²SCAN can make the volume of a compound of divalent Eu 5% too small.", "r²SCAN puts europium's filled 4f states too high, so the real gap may be much wider than r²SCAN's.", "r²SCAN can choose the wrong magnetic order, or give one to a crystal that really has none."], "structure": {"cell": {"a": 8.918, "b": 13.93, "c": 11.102, "beta": 103.41}, "sites": [["Eu", "4e", 0, 0.7004, 0.25], ["Eu", "8f", 0.054, 0.1293, 0.4812], ["Eu", "8f", 0.1519, 0.4212, 0.1316], ["Si", "4e", 0, 0.9223, 0.25], ["O", "8f", 0.0818, 0.0187, 0.8744], ["O", "8f", 0.1291, 0.1484, 0.7126], ["Cl", "4c", 0.25, 0.25, 0], ["Cl", "4e", 0, 0.2546, 0.25], ["Cl", "8f", 0.1307, 0.3507, 0.5477], ["Cl", "8f", 0.176, 0.4694, 0.8601]], "relaxed_in": "r²SCAN", "starting_structure": "a measured one from the Crystallography Open Database"}, "values": {"sites": {"Eu1": {"isomer_shift_mm_per_s": -13.6, "quadrupole_coupling_mm_per_s": 24.87, "Vzz_1e21_V_per_m2": 19.8, "asymmetry": 0.58, "Vzz_axis": "at 79° to its shortest bond (to O)"}, "Eu2": {"isomer_shift_mm_per_s": -14.3, "quadrupole_coupling_mm_per_s": -19.1, "Vzz_1e21_V_per_m2": -15.2, "asymmetry": 0.91, "Vzz_axis": "at 34° to its shortest bond (to O)"}, "Eu3": {"isomer_shift_mm_per_s": -14.2, "quadrupole_coupling_mm_per_s": -15.66, "Vzz_1e21_V_per_m2": -12.5, "asymmetry": 0.43, "Vzz_axis": "at 32° to its shortest bond (to O)"}}, "mean_isomer_shift_mm_per_s": -14.1}, "ground_state": {"method": "r²SCAN", "program": "dft", "energy_above_hull_meV_per_atom": 0, "magnetic_order": "ferromagnetic"}, "notes_on_the_results": {"notes": ["No hyperfine field is given, since in our tests at Eu and Gd its contact part was 3 to 8 times the whole measured field."]}, "run_times": {"this_property": ["r²SCAN single point with electric field gradients (32 atoms, 72 k-points, spin-polarised): 1.8 min on 16 vCPUs (AMD EPYC)."]}}